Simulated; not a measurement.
{"formula": "ZnGeAs2", "space_group": "I-42d", "property": "sound speeds, the Debye temperature, and rough estimates of the thermal conductivity", "method": {"name": "Christoffel's equation for sound, starting from the crystal as relaxed in RPBE", "program": "dft", "run_in": "RPBE", "by_quantity": ["Debye temperature, longitudinal speed of sound, transverse speed of sound: RPBE, from the elastic constants"], "in_general": "The elastic constants, from strained cells in the ground state's own method, give the speeds and the Debye temperature. Cahill's model gives the conductivity of a glass, and Slack's formula a rough one for the crystal, with no scattering calculated and the anharmonicity guessed from Poisson's ratio. In our test on 51 measured crystals, with r²SCAN's elastic constants, Slack's was typically off by a factor of 2.6, either way. The ground state's own program gives the stresses. Our own scripts fit the elastic constants to them, and apply the published formulas."}, "values": {"longitudinal_sound_speed_of_a_polycrystal_in_km/s": 4.53, "shear_sound_speed_of_a_polycrystal_in_km/s": 2.69, "Debye_mean_of_the_sound_speeds_in_km/s": 2.95, "highest_sound_speed_in_any_direction_in_km/s": 4.81, "lowest_sound_speed_in_any_direction_in_km/s": 2.23, "acoustic_impedance_of_a_polycrystal_in_MRayl": 22.3, "Debye_temperature_from_the_elastic_constants_in_K": 304, "least_lattice_thermal_conductivity_at_300_K_by_Cahill's_model_in_W/(m_K)": 0.62, "lattice_thermal_conductivity_at_300_K_by_Slack's_formula_in_W/(m_K)": null}, "structure": {"cell": {"a": 5.815, "c": 11.47}, "sites": [["Zn", "4a", 0, 0, 0], ["Ge", "4b", 0, 0, 0.5], ["As", "8d", 0.2514, 0.25, 0.125]], "relaxed_in": "RPBE", "starting_structure": "a measured one from the Crystallography Open Database"}, "notes_on_the_results": {"notes": ["Sound, from the elastic constants by the DFT code's RPBE: in a polycrystal 4.53 km/s lengthwise and 2.69 in shear, from a bulk modulus of 53.7 GPa, a shear modulus of 35.6 GPa and a density of 4.93 g/cm³. Its acoustic impedance is 22.3 MRayl.", "The three waves' speeds in km/s are 4.20, 3.05 and 3.01 along a; 4.18, 3.05 and 3.05 along c. Over all directions they range from 2.23 to 4.81.", "Debye temperature: 304 K, from a mean speed of 2.95 km/s, which is over the single crystal's directions and weights the slowest waves most.", "Cahill's model gives 0.62 W/(m K) at 300 K for the conductivity that its lattice would have as a glass, which is roughly the least that it could have.", "In RPBE it is a metal, whose electrons carry and scatter heat, so Slack's estimate is left out."]}, "run_times": {"this_calculation": ["RPBE relaxation in a fixed cell for the elastic constants, 4 runs (8 atoms, 12×12×12 k-mesh): from 1.7 min (6 steps) to 4.4 min (4 steps) on 16 vCPUs (Intel Xeon), summing to 12 min."]}}